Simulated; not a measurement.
{"formula": "SrClF", "space_group": "P4/nmm", "property": "relaxed structure and ground state", "method": {"name": "vdW-DF2", "program": "VASP 6.6.1", "in_general": "The crystal is relaxed with density functional theory in VASP, a plane-wave PAW code, using vdW-DF2, a nonlocal van der Waals functional, with spin. DFT starts from a learned potential's guess (PET-MAD or PET-OMat) where that lies near the starting structure, and from the starting structure too where the guess goes far. A few collinear magnetic orders are tried wherever a moment survives, and the relaxation keeps the starting symmetry unless such an order lowers it. All this is at 0 K, for perfectly ordered crystals, without zero-point energy, spin–orbit coupling or a Hubbard U. VASP gives the energies, forces and stresses, and our own optimiser moves the atoms and the cell, with the stress corrected for the finite cutoff."}, "values": {"volume_Å3_per_atom": 21.01, "density_g_per_cm3": 3.74, "formation_energy_eV_per_atom": -3.625, "band_gap_eV": 5.77, "least_direct_gap_eV": 5.77, "magnetic_order": "none"}, "structure": {"origin_choice": 2, "cell": {"a": 4.209, "c": 7.117}, "sites": [["Sr", "2c", 0.25, 0.25, 0.2011], ["Cl", "2c", 0.25, 0.25, 0.6434], ["F", "2a", 0.75, 0.25, 0]], "relaxed_in": "vdW-DF2", "starting_structure": "a measured one from the Crystallography Open Database", "before_relaxation": {"space_group": "P4/nmm", "origin_choice": 2, "cell": {"a": 4.126, "c": 6.958}, "sites": [["Sr", "2c", 0.25, 0.25, 0.2015], ["Cl", "2c", 0.25, 0.25, 0.6429], ["F", "2a", 0.75, 0.25, 0]]}}, "measured": ["Measured at an unlisted temperature: a = 4.126 Å and c = 6.958 Å (Sauvage, Acta Crystallographica B, 1974; COD 9013892). The relaxed volume is 6.4% larger. In the measured cell, the relaxed fractional coordinates put every atom within 0.01 Å of its measured place."], "notes_on_the_results": {"notes": ["Relaxed SrClF: space group P4/nmm, 6 atoms in the primitive cell, 21.01 Å³ per atom, 3.74 g/cm³", "Neighbours: Sr has 4 F at 2.54 Å and 5 Cl (1 at 3.15 and 4 at 3.18 Å). Cl has 5 Sr (1 at 3.15 and 4 at 3.18 Å). F has 4 Sr at 2.54 Å.", "Formation energy: −3.625 eV per atom, from fcc Sr (space group Fm-3m), Cl₂ molecules and F₂ molecules.", "Magnetism: no moments survive from a start with parallel spins.", "Band gap (vdW-DF2): 5.77 eV, direct, at Γ."]}, "run_times": {"this_calculation": ["VASP, vdW-DF2 single point, 2 runs (6 atoms): 29 s (36 k-points, spin-polarised, light settings) and 35 s (150 k-points) on 16 vCPUs (AMD EPYC).", "The learned potential PET-OMat, finite-difference Hessian to precondition DFT's relaxation (6 atoms): 6 s on 4 vCPUs (AMD EPYC).", "VASP, vdW-DF2 relaxation (6 atoms, 36 k-points, 4 steps): 67 s on 16 vCPUs (AMD EPYC).", "VASP, vdW-DF2 single point with band energies (6 atoms, 64 k-points, bands at 69 k-points): 68 s on 16 vCPUs (Intel Xeon).", "Together these used 53 vCPU-minutes."]}}